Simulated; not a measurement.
{"compound": "Ga2(CH2SiMe3)4(OiPr)2", "formula": "C22H58Ga2O2Si4", "g_per_mol": 606.5, "ligands_with_charges_guessed_from_their_bond_lengths": {"CH2SiMe3": "C[Si](C)(C)[CH2-], bound by 1 C in the start", "OiPr": "CC(C)[O-], bound by 1 O to 2 metal atoms in the start"}, "crystal": "This packing is hypothetical. The start is the measured structure of In2(CH2SiMe3)4(OiPr)2 (at 150 K, Blake et al., 2011, doi:10.1021/om101166s; COD 4064161), with its In replaced by Ga. A real crystal of the compound, if there is one, may pack or join in another way, which would probably make it less volatile. As it's used here, it's in P-1 and is made of molecules, with 2 C22H58Ga2O2Si4 in a primitive cell.", "method": "Plane-wave PAW DFT in VASP 6.6.1, at 520 eV, without spin–orbit coupling. rev-vdW-DF2 relaxed the crystal, with its cell and in its starting symmetry unless a mode at Γ proved clearly unstable, and the free molecule. r²SCAN-D4, r²SCAN+rVV10 and, in all but the dearest crystals, PBE0-D4 are single points on those structures. The compound is taken to stay this crystal and to evaporate whole: melting, other crystal forms, the loss of a ligand and decomposition weren't calculated, so a value doesn't show that it can be sublimed. Each molecule is in a cube that keeps it over 9 Å from its images, with a dipole correction. The crystal's k-mesh is 2×2×1 for its energies, in a primitive cell of 9.4×10.0×18.7 Å, and repeats over at least 10.5 Å for its relaxation. PBE0's exact exchange is cut off at 7 Å in both phases. No other size of molecule was tried in the vapour. Its vibrations weren't calculated, so it has no vapour pressure, and the crystal's stability is untested.", "known_errors": ["In a check against measurements, rev-vdW-DF2 met our marks for enthalpies and temperatures, but missed our mark for changes between like compounds. They're mostly halides, carbonyls, cyclopentadienyls and β-diketonates, with no amide or alkoxide. Some vibrations, single points and gases' shapes were redone after its first scores.", "On 69 measured crystals the enthalpy's mean error was 13% in rev-vdW-DF2, 13% in r²SCAN-D4, 19% in r²SCAN+rVV10 and 11% in PBE0-D4, with biases of +8%, +3%, +17% and +3%. Part of that is the measurements', as two of one compound differ by 13% on average, in the 39 that have several. In rev-vdW-DF2 the change between 92 like pairs was off by 14 kJ/mol (81% of its mean size), with the right sign in 40 of the 53 changes of 10 kJ/mol or more.", "On 29, the kelvins at which a measured pressure is reached were off by 8%, 12%, 8% and 12%, in that order of methods, and the pressures by a mean 1.0, 1.6, 1.0 and 1.7 powers of ten. For the 16 metal-organics, hypothetical packings included, log10 of the calculated pressure over the measured one averaged +1.2, +1.9, +0.1 and +2.4, and 9 M(acac)3's entropies of sublimation were 12 to 20% too high, which r²SCAN+rVV10's high enthalpies offset.", "Hypothetical packings were off by 24% in 25 enthalpies and 15% in 6 temperatures, in rev-vdW-DF2. The worst temperature, ZrBr4's, was off by -44%.", "A second DFT program, our DFT code, repeated 44 early crystals' static energies on the same structures. It differed by a mean 1.5% in r²SCAN+rVV10, but was always lower in rev-vdW-DF2: by 4 to 7% for compounds with carbon, and by up to 18% for halides.", "In small crystals, 680 eV (six tested) or finer grids (five) moved the static energies by 0.6% at most. Another 3 Å on the least vacuum and the mesh's least repeat (eleven) moved them by up to 0.3%, or 2% in SbI3. A larger cell for the vibrations moved six crystals' entropies by up to 1.6%, and their lowest optical modes by up to 7%, but in 39 whose first cell had forces of over 0.04 eV/Å it moved the entropy by up to 6%, and in 17 of those a low mode by 10 to 58%. ", "For a random 30 early molecules of over 35 atoms, a longer search of the gas's shapes, from another seed, gained at most 0.6 kJ/mol (0.3% of the static energy). "], "spin": {"net_unpaired_electrons": "0", "about": "No other spin of the crystal's own molecule was calculated. The monomer's spin was chosen separately."}, "sublimation": [{"change": "Ga2(CH2SiMe3)4(OiPr)2, crystal → Ga2(CH2SiMe3)4(OiPr)2, gas", "static_energy_kJ_per_mol": {"rev-vdW-DF2": 161.9, "r²SCAN-D4": 141.6, "r²SCAN+rVV10": 159.2, "PBE0-D4": 141.0, "range": "20.9 kJ/mol, 14% of their mean size"}, "enthalpy_at_298_K_kJ_per_mol_guessed_as_2RT_less": {"rev-vdW-DF2": 157.0, "r²SCAN-D4": 136.6, "r²SCAN+rVV10": 154.2, "PBE0-D4": 136.0, "range": "21.0 kJ/mol, 14% of their mean size"}}, {"change": "1/2 Ga2(CH2SiMe3)4(OiPr)2, crystal → GaC11H29OSi2 (the monomer), gas", "static_energy_kJ_per_mol": {"rev-vdW-DF2": 160.6, "r²SCAN-D4": 161.8, "r²SCAN+rVV10": 172.6, "PBE0-D4": 160.3, "range": "12.3 kJ/mol, 8% of their mean size"}, "enthalpy_at_298_K_kJ_per_mol_guessed_as_2RT_less": {"rev-vdW-DF2": 155.6, "r²SCAN-D4": 156.8, "r²SCAN+rVV10": 167.7, "PBE0-D4": 155.4, "range": "12.3 kJ/mol, 8% of their mean size"}}], "parts_of_the_first_static_energy_kJ_per_mol": {"parting_the_rigid_molecules_in_rev-vdW-DF2": 166.8, "their_relaxing_in_the_gas_in_rev-vdW-DF2": -4.9, "the_D4_term_of_r²SCAN-D4": 106.3, "the_D4_term_of_PBE0-D4": 167.0}, "in_rev-vdW-DF2": {"mean_bonds_Å": {"relaxed_crystal": {"Ga–O": 1.99, "Ga–C": 1.984}, "gas": {"Ga–O": 1.99, "Ga–C": 1.981}}, "crystal": {"density_g_per_cm3": 1.209, "short_contacts_between_molecules_Å": {"C···H": 2.77, "C···C": 3.39, "H···H": 2.26}, "space_group": "P-1", "hall_symbol": "-P 1", "cell_Å_and_degrees": [9.405, 10.05, 18.749, 97.51, 90.516, 108.317], "fractional_sites": "Ga 0.8360 0.1618 0.3339; Ga 0.7418 0.9331 0.2054; Si 0.6634 0.2669 0.4742; Si 0.1962 0.2893 0.3000; Si 0.8146 0.7565 0.0571; Si 0.3586 0.7761 0.1650; O 0.7781 0.1397 0.2299; O 0.8499 0.9705 0.3023; C 0.7334 0.3651 0.2383; C 0.6982 0.2039 0.1202; C 0.8985 0.9236 0.4219; C 0.8399 0.7312 0.3153; C 0.6852 0.2124 0.2015; C 0.8097 0.8643 0.3503; C 0.7430 0.4575 0.4588; C 0.7849 0.2340 0.5462; C 0.4690 0.2379 0.5080; C 0.2351 0.1189 0.3084; C 0.1529 0.2947 0.2024; C 0.3718 0.4426 0.3309; C 0.7242 0.5878 0.0960; C 0.9713 0.7299 0.0007; C 0.6801 0.7984 0.9952; C 0.3401 0.9230 0.1163; C 0.3473 0.6172 0.0968; C 0.1918 0.7230 0.2226; C 0.6517 0.1438 0.3885; C 0.0366 0.3040 0.3566; C 0.8854 0.9060 0.1327; C 0.5321 0.8306 0.2264; H 0.6640 0.4226 0.2170; H 0.8517 0.4195 0.2286; H 0.7210 0.3710 0.2969; H 0.6191 0.2486 0.0962; H 0.8129 0.2633 0.1076; H 0.6728 0.0934 0.0944; H 0.8698 0.8442 0.4593; H 0.0197 0.9526 0.4138; H 0.8736 0.0181 0.4479; H 0.8044 0.6474 0.3499; H 0.9603 0.7529 0.3069; H 0.7779 0.6905 0.2626; H 0.5669 0.1594 0.2134; H 0.6883 0.8386 0.3595; H 0.7452 0.5292 0.5090; H 0.8587 0.4824 0.4409; H 0.6739 0.4822 0.4178; H 0.7887 0.3055 0.5967; H 0.9015 0.2530 0.5302; H 0.7418 0.1244 0.5586; H 0.4711 0.3025 0.5606; H 0.4153 0.1257 0.5143; H 0.3964 0.2655 0.4698; H 0.3330 0.1117 0.2779; H 0.2587 0.1095 0.3650; H 0.1370 0.0279 0.2872; H 0.2468 0.2857 0.1693; H 0.1331 0.3946 0.1949; H 0.0515 0.2074 0.1814; H 0.4660 0.4371 0.2972; H 0.4070 0.4429 0.3873; H 0.3543 0.5453 0.3276; H 0.6702 0.4985 0.0537; H 0.8107 0.5596 0.1251; H 0.6388 0.5983 0.1342; H 0.9259 0.6552 0.9512; H 0.0408 0.8305 0.9841; H 0.0456 0.6874 0.0301; H 0.6211 0.7051 0.9557; H 0.7422 0.8831 0.9646; H 0.5947 0.8348 0.0242; H 0.2297 0.8896 0.0871; H 0.4259 0.9521 0.0765; H 0.3482 0.0195 0.1539; H 0.2400 0.5842 0.0647; H 0.3509 0.5267 0.1234; H 0.4382 0.6380 0.0592; H 0.0848 0.6889 0.1900; H 0.1945 0.6349 0.2515; H 0.1915 0.8126 0.2633; H 0.6073 0.0332 0.3996; H 0.5673 0.1570 0.3509; H 0.0661 0.3023 0.4137; H 0.0219 0.4087 0.3546; H 0.9796 0.8933 0.1639; H 0.9302 0.0072 0.1109; H 0.5372 0.7328 0.2461; H 0.5114 0.8975 0.2745"}, "gas": {"Ga2(CH2SiMe3)4(OiPr)2": {"search": "The learned potential OrbMol-v2 relaxed 40 shaken starts, with any groups turned, and no other isomer tried. DFT relaxed the shape that it has in the crystal's start, and the potential's lowest. They ended within 0.3 kJ/mol.", "ligand_atoms_at_bonding_distance": "Ga has 2 C and 2 O (×2)", "dipole_D": 0.94, "structure_Å": "Ga 0.146 0.932 -1.469; Ga -0.115 -0.840 0.966; Si 2.543 2.812 -2.752; Si -2.918 0.464 -2.709; Si -1.879 -2.977 2.793; Si 2.279 -0.457 3.470; O -0.622 0.983 0.361; O 0.201 -0.995 -1.010; C -0.935 3.384 0.405; C -1.627 1.926 2.341; C 1.220 -1.742 -3.073; C 0.862 -3.313 -1.130; C -0.615 2.138 1.221; C 1.191 -1.887 -1.556; C 1.446 4.346 -2.789; C 2.441 1.943 -4.424; C 4.326 3.362 -2.476; C -2.744 -1.410 -2.797; C -3.787 0.934 -1.104; C -3.993 1.028 -4.155; C -0.458 -4.216 2.719; C -3.500 -3.940 2.778; C -1.811 -1.970 4.388; C 1.329 0.933 4.321; C 2.148 -2.021 4.514; C 4.096 0.052 3.420; C 1.999 1.653 -1.383; C -1.239 1.300 -2.827; C -1.790 -1.821 1.326; C 1.726 -0.768 1.700; H -0.938 4.276 1.051; H -1.927 3.289 -0.063; H -0.187 3.550 -0.387; H -1.591 2.759 3.060; H -2.645 1.863 1.924; H -1.422 0.997 2.894; H 1.978 -2.411 -3.510; H 0.238 -1.999 -3.500; H 1.472 -0.713 -3.372; H 1.613 -4.017 -1.521; H -0.128 -3.606 -1.517; H 0.847 -3.412 -0.033; H 0.399 2.247 1.660; H 2.187 -1.611 -1.150; H 1.776 5.044 -3.576; H 0.393 4.090 -2.994; H 1.482 4.889 -1.831; H 2.795 2.606 -5.231; H 1.409 1.646 -4.669; H 3.068 1.037 -4.445; H 4.666 4.047 -3.271; H 5.011 2.499 -2.463; H 4.436 3.886 -1.513; H -3.728 -1.898 -2.713; H -2.298 -1.723 -3.756; H -2.099 -1.782 -1.987; H -4.771 0.442 -1.033; H -3.954 2.022 -1.043; H -3.186 0.635 -0.232; H -4.989 0.555 -4.123; H -3.531 0.768 -5.121; H -4.141 2.120 -4.141; H -0.459 -4.884 3.596; H -0.549 -4.849 1.821; H 0.525 -3.720 2.682; H -3.574 -4.622 3.641; H -4.366 -3.260 2.813; H -3.591 -4.548 1.863; H -1.813 -2.620 5.279; H -2.691 -1.309 4.459; H -0.914 -1.334 4.443; H 1.755 1.118 5.321; H 0.262 0.700 4.457; H 1.398 1.876 3.755; H 2.562 -1.840 5.519; H 2.724 -2.846 4.063; H 1.112 -2.368 4.640; H 4.494 0.229 4.432; H 4.715 -0.729 2.947; H 4.232 0.979 2.839; H 2.685 0.786 -1.345; H 2.101 2.164 -0.407; H -0.791 1.051 -3.808; H -1.389 2.396 -2.837; H -1.991 -2.383 0.395; H -2.587 -1.059 1.400; H 2.192 -1.728 1.400; H 2.211 0.001 1.068"}, "GaC11H29OSi2 (the monomer)": {"search": "The learned potential OrbMol-v2 relaxed 48 shaken starts, with its groups turned and its ligands swung about the metal. DFT relaxed the shape that it has in the crystal's start, and the potential's lowest. The second ended lower, by 2.7 kJ/mol.", "net_unpaired_electrons": 0, "ligand_atoms_at_bonding_distance": "Ga has 2 C and 1 O", "dipole_D": 1.7, "structure_Å": "Ga -0.098 -0.762 0.508; Si 2.545 -0.638 -1.289; Si -0.995 1.966 1.952; O -1.642 -0.603 -0.440; C -2.508 -0.199 -2.636; C -2.752 -2.456 -1.518; C -1.869 -1.226 -1.707; C 3.903 -1.659 -2.102; C 3.322 0.588 -0.087; C 1.596 0.302 -2.618; C -0.611 3.038 3.455; C -0.315 2.819 0.412; C -2.851 1.742 1.773; C 1.366 -1.759 -0.338; C -0.187 0.273 2.166; H -2.702 -0.631 -3.631; H -3.463 0.147 -2.210; H -1.848 0.673 -2.758; H -2.962 -2.949 -2.481; H -3.709 -2.161 -1.058; H -2.263 -3.186 -0.854; H -0.905 -1.551 -2.155; H 4.606 -1.016 -2.657; H 4.482 -2.221 -1.352; H 3.481 -2.387 -2.813; H 4.043 1.243 -0.601; H 3.863 0.067 0.720; H 2.565 1.235 0.383; H 0.805 0.936 -2.185; H 1.117 -0.387 -3.333; H 2.271 0.959 -3.191; H -1.082 4.030 3.367; H -0.981 2.572 4.382; H 0.475 3.192 3.569; H -0.739 3.831 0.308; H -0.581 2.255 -0.497; H 0.782 2.923 0.447; H -3.068 1.080 0.920; H -3.355 2.708 1.604; H -3.288 1.290 2.678; H 0.943 -2.525 -1.010; H 1.927 -2.279 0.457; H 0.835 0.362 2.572; H -0.775 -0.308 2.898"}}}, "run_times": ["r²SCAN single point on a molecule, to choose its spin, in VASP (88 atoms): 69 s on 32 vCPUs (AMD EPYC).", "rev-vdW-DF2 relaxation of a crystal and its cell in VASP (176 atoms): 2,120 s on 16 vCPUs (Intel Xeon).", "single points on a crystal, up to r²SCAN+rVV10, in VASP (176 atoms): 866 s on 16 vCPUs (AMD EPYC).", "single points on a crystal, up to PBE0, in VASP (176 atoms): 4,927 s on 16 vCPUs (AMD EPYC).", "rev-vdW-DF2 single point on a molecule in its crystal's shape, in VASP (88 atoms): 207 s on 32 vCPUs (AMD EPYC).", "a search of a molecule's shapes, with the learned potential OrbMol-v2, 3 runs (44 to 88 atoms): 115 to 340 s each on 8 vCPUs (AMD EPYC, Intel Xeon).", "rev-vdW-DF2 relaxation of a molecule in VASP, 2 runs (88 atoms): 1,340 to 1,688 s each on 32 vCPUs (Intel Xeon).", "single points on a molecule, up to r²SCAN+rVV10, in VASP (88 atoms): 724 s on 32 vCPUs (Intel Xeon).", "single points on a molecule, up to PBE0, in VASP (88 atoms): 2,087 s on 32 vCPUs (AMD EPYC).", "r²SCAN single point on a molecule, to choose its spin, in VASP (44 atoms): 59 s on 16 vCPUs (AMD EPYC).", "rev-vdW-DF2 relaxation of a molecule in VASP, 2 runs (44 atoms): 517 to 1,891 s each on 16 vCPUs (AMD EPYC, Intel Xeon).", "single points on a molecule, up to r²SCAN+rVV10, in VASP (44 atoms): 384 s on 16 vCPUs (Intel Xeon).", "single points on a molecule, up to PBE0, in VASP (44 atoms): 431 s on 16 vCPUs (AMD EPYC)."]}